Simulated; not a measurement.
{"formula": "WNi4", "space_group": "I4/m", "property": "surface energy and work function", "of": {"face": "(1 1 0)", "termination": "Ni, with Ni at 0.80 Å and W at 1.61 Å beneath it as cut"}, "method": {"name": "r²SCAN on a slab", "program": "dft", "known_error": "In our r²SCAN tests, work functions were 0.2 eV too low on average and up to 0.7 (37 faces of 16 crystals), and five elements' mean surface energies within 21% of measurement; compounds' are untested."}, "notes": ["The slab has no spin, so any moment that Ni would take up at the face is left out.", "The surface stress is rough: in our test on one face of a metal, it went from 0.8 to 1.9 N/m with the mesh and the thickness.", "The cut breaks 56.6 Ni–Ni (2.51 to 2.53 Å) and 14.2 W–Ni (2.54 Å) bonds per nm², for the two new faces together.", "The slab is bare and stoichiometric. A learned potential (PET-OMat) chose its cut and starting positions, from which r²SCAN relaxed it. A reconstruction may have been missed, and no other thickness was tried.", "The values leave out spin–orbit coupling."], "structure": {"cell": {"a": 5.685, "c": 3.514}, "sites": [["W", "2a", 0, 0, 0], ["Ni", "8h", 0.1989, 0.4006, 0]], "relaxed_in": "r²SCAN", "starting_structure": "a measured one from the Crystallography Open Database", "slab": {"atoms": 20, "thickness_A": 16.1, "surface_cell": {"a": 3.51, "b": 4.39, "gamma": 66.4}}}, "values": {"surface_energy_J_per_m2": 2.91, "work_function_eV": 4.51, "tensile_surface_stress_averaged_over_directions_N_per_m": 1.5, "outer_atoms_move_out_from_slab_middle_A": {"Ni": -0.11}}, "ground_state": {"method": "r²SCAN", "program": "dft", "energy_above_hull_meV_per_atom": 0, "magnetic_order": "none"}, "run_times": {"this_property": ["The learned potential PET-OMat, first guess at the structure, which DFT may not use (5 atoms): 10 s on 4 vCPUs (AMD EPYC).", "The learned potential PET-OMat, screening and relaxations of candidate slabs, 3 runs (at most 112 atoms): from 21 s (1 face) to 61 s (15 faces) on 16 vCPUs (Intel Xeon), summing to 1.8 min.", "r²SCAN relaxation in a fixed cell, 3 runs (cell with vacuum, 4 steps): from 81 s (20 atoms, 121 k-points) to 3.5 min (30 atoms, 54 k-points) on 16 vCPUs (AMD EPYC), summing to 7.5 min.", "r²SCAN single point, 4 runs: from 24 s (5 atoms, 4,352 k-points) to 1.7 min (30 atoms, 117 k-points, cell with vacuum) on 16 vCPUs (AMD EPYC), summing to 4.4 min.", "r²SCAN single point, 2 runs (5 atoms): 90 s (3,718 k-points) and 1.7 min (3,744 k-points) on 4 vCPUs (AMD EPYC).", "Together these used 3.9 vCPU-hours.", "These runs were for 3 cuts of its faces together."]}}